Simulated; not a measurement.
{"material": "amorphous SiO₂/largely crystalline HfO₂ with an oxide layer of 75% Ti and 25% Mo", "family": "dipole layers between amorphous silica and largely crystalline hafnia", "design": {"dopant": "Ti", "codopant": "Mo", "share": 25}, "added_cations_1e14_per_cm2": {"Mo": 1.81, "Ti": 5.44}, "method": "Learned potentials made this structure. NEP89 quenched the two films, and PET-MAD relaxed them, and then, with every mass set to 25 u, melted the middle of the stack at 5000 K, held it at 3200 K for 4.5 ps, cooled it to 1400 K in 9 ps and then to 100 K, and relaxed it. r²SCAN at 500 eV (PAW, Γ point, dipole correction) then relaxed it for up to 12 steps, towards 0.12 eV/Å. Atoms tagged 0 stayed where the potentials put them, and those tagged 2 moved as one body. The undoped stacks' and crystalline oxides' values were calculated beforehand in the DFT code, with the same PAW files. A threshold shift is the vacuum step of a blank, which is the same stack with a layer of HfO₂, less this stack's.", "check_against_measurements": "This method missed its check: for six elements, differences between mean shifts were 0.32 V off, where 0.25 was allowed and predicting no change gives 0.44. That supports a large change's direction, and not its size. The other quantities are unchecked. No measured shift was compared for Mo. Measured with Ti alone, in other stacks: about +0.25 V for 1 nm of its oxide (Maeng et al., Applied Physics Letters 96, 082905, 2010).", "limits": "There is no silicon channel, gate metal or fixed charge, and the layer was put at the interface by hand. The potentials have no explicit long-range electrostatics. PET-MAD's energies favour large dipoles more than r²SCAN's do, so it probably exaggerates differences between layers. The slab's free faces can set its gap. The melt's height is fixed by an assumed volume for each oxide, which the added thickness mostly repeats.", "note": "This is one small glass. Its step scatters from glass to glass by 0.6 to 1.2 V, depending on the layer, so only the mean of many is a prediction. A state's shares are as the DFT code divides it among the atoms, and another division would give other shares.", "zero_of_the_shifts": "The blank only adds HfO₂ to HfO₂, which should shift nothing, yet its vacuum step lies 0.26 ± 0.05 V from that of the stack with no layer, for an unknown cause. So the zero of these shifts is unsure by about that much, and those from the blank were mostly more negative than the measured ones. This layer's mean shift is negative from the blank and positive from the stack with no layer, so the calculation doesn't show which way it moves a threshold.", "threshold_shift_of_all_cells_V": {"mean": -0.128, "standard_error": 0.061, "cells": 125, "mean_from_the_stack_with_no_layer": 0.131}, "r2SCAN": {"vacuum_step_hafnia_less_silica_eV": -1.607, "slab_gap_eV": 2.58, "highest_filled_state_shares": {"O": 0.95, "Si": 0.0, "Hf": 0.05, "Ti": 0.0, "Mo": 0.0}, "lowest_empty_state_shares": {"O": 0.37, "Si": 0.0, "Hf": 0.04, "Ti": 0.04, "Mo": 0.55}, "threshold_shift_V": 0.014, "largest_force_left_eV_per_angstrom": 0.446, "dopants": {"Mo": {"effective_coordination_number": 4.06, "oxygen_bond_angstrom": 1.786, "share_of_its_oxygens_on_Si": 0.0, "share_of_its_oxygens_on_Hf": 0.67}, "Ti": {"effective_coordination_number": 4.3, "oxygen_bond_angstrom": 1.869, "share_of_its_oxygens_on_Si": 0.35, "share_of_its_oxygens_on_Hf": 0.61}}, "Si_O_Si_bridges": 43, "oxygens_on_one_Si": 10, "O_O_bonds": 0}, "structure_from_the_learned_potentials": {"cell_angstrom": [10.5, 10.5, 29.0], "elements": "O O O Si O Si O Si O O O Si Si O Si O Si O O Si O O O Si Si O O O Si Si O Si O Si O Si O Si O Si O O Si O Si O O O O Si O O O O O O O O O O Si O Si O Si O O O O O Si O O O O O Hf O Hf Hf Hf Hf O O O O Hf O O Hf O O Hf O O Hf O O Hf O O O Hf O O O O Hf O Hf Hf O O O Hf O Hf O Hf O Hf O O Hf O O O O O O O O O O Hf Hf O Hf O Hf O O Hf O O O Ti O Ti O O O Mo Ti Ti O Ti O O O O O O Mo O O Ti O O O", "tags": "00010110010111000001011011011100011010101001101101001010110000110101000111112111221121212222221222112111212122122211121211122221211211212212211211111111111111111111111111", "positions_angstrom": [[5.747, 2.725, 7.434], [1.735, 3.892, 5.465], [0.318, 4.396, 7.611], [6.381, 2.962, 8.876], [6.294, 5.914, 7.294], [4.753, 3.29, 11.262], [1.44, 3.848, 10.061], [0.259, 4.372, 5.984], [9.318, 0.576, 5.203], [10.04, 4.895, 12.952], [5.131, 6.697, 5.198], [9.669, 8.631, 10.991], [0.601, 4.923, 9.161], [9.68, 3.075, 15.5], [8.843, 1.992, 5.863], [10.344, 5.91, 5.581], [7.461, 5.685, 8.396], [9.013, 8.357, 5.843], [1.593, 8.544, 7.567], [6.639, 8.941, 10.832], [6.5, 4.325, 5.243], [5.63, 8.955, 9.572], [9.99, 9.974, 11.859], [5.953, 2.95, 5.844], [1.572, 7.917, 9.057], [6.196, 7.761, 11.886], [3.918, 0.04, 8.43], [9.819, 5.236, 10.166], [5.739, 4.528, 15.117], [4.23, 8.95, 8.786], [9.634, 3.344, 5.374], [9.035, 6.769, 6.045], [1.346, 0.962, 8.236], [1.803, 3.078, 11.46], [7.818, 5.295, 11.935], [6.416, 5.857, 5.664], [0.321, 8.517, 9.866], [2.049, 9.017, 6.085], [6.975, 1.687, 9.682], [10.226, 0.905, 8.266], [6.817, 6.306, 9.75], [4.352, 7.884, 7.536], [3.193, 3.701, 6.193], [1.45, 6.301, 9.015], [9.385, 5.674, 11.698], [0.735, 9.336, 5.227], [3.0, 8.373, 9.702], [4.201, 1.075, 14.688], [9.304, 1.963, 7.432], [6.999, 1.393, 11.297], [8.743, 6.346, 7.618], [9.842, 10.011, 7.54], [0.68, 1.941, 11.757], [4.4, 3.028, 5.28], [8.184, 8.762, 10.338], [3.531, 5.275, 6.674], [5.131, 3.525, 9.712], [3.326, 2.513, 11.301], [7.236, 1.981, 5.528], [2.794, 10.474, 6.192], [9.833, 9.723, 5.94], [7.792, 6.409, 5.09], [9.901, 1.029, 11.378], [8.49, 1.659, 11.914], [3.943, 6.858, 6.3], [9.766, 1.005, 9.778], [7.516, 4.09, 8.713], [9.683, 7.267, 11.875], [2.828, 7.73, 5.487], [3.059, 2.506, 7.315], [2.815, 0.906, 7.545], [6.567, 10.368, 11.59], [5.696, 8.25, 20.348], [3.752, 0.594, 17.42], [5.95, 5.17, 16.625], [5.939, 8.149, 15.883], [0.463, 5.648, 23.48], [2.323, 3.01, 20.185], [7.732, 2.032, 16.199], [0.375, 7.256, 19.733], [2.214, 8.313, 22.375], [7.462, 5.649, 23.48], [2.128, 2.291, 15.899], [8.742, 5.839, 15.453], [7.463, 6.901, 21.896], [6.362, 0.656, 16.409], [9.212, 8.312, 22.378], [5.789, 2.925, 20.168], [7.46, 4.177, 22.092], [5.709, 3.061, 22.382], [0.461, 9.428, 22.092], [9.21, 4.501, 23.907], [7.463, 0.397, 23.486], [7.46, 1.65, 21.904], [9.088, 7.915, 20.269], [0.462, 0.396, 23.486], [5.716, 9.75, 23.907], [2.212, 4.499, 23.91], [2.26, 9.662, 18.193], [2.606, 0.297, 19.696], [7.465, 9.43, 22.089], [8.998, 8.345, 16.715], [7.524, 1.594, 19.72], [6.908, 8.259, 18.199], [5.707, 1.693, 23.858], [5.829, 5.874, 14.202], [2.21, 6.941, 23.848], [0.465, 3.434, 19.521], [5.712, 6.944, 23.85], [3.961, 5.649, 23.478], [5.651, 9.764, 17.652], [3.958, 4.176, 22.09], [9.21, 9.748, 23.91], [9.213, 1.691, 23.858], [5.995, 4.304, 18.491], [5.646, 5.743, 19.845], [4.537, 7.439, 14.601], [2.209, 1.689, 23.861], [7.494, 6.982, 16.604], [5.709, 4.503, 23.904], [4.11, 7.175, 19.789], [7.41, 2.845, 18.026], [4.436, 3.043, 17.87], [2.21, 3.058, 22.385], [0.462, 6.9, 21.895], [3.962, 6.901, 21.895], [2.214, 9.747, 23.905], [5.708, 0.5, 19.29], [9.214, 6.942, 23.852], [2.246, 7.935, 20.196], [0.066, 5.352, 19.502], [0.462, 1.649, 21.903], [4.013, 8.545, 18.237], [0.982, 10.465, 16.775], [9.21, 3.061, 22.384], [3.961, 1.729, 19.576], [3.959, 1.65, 21.903], [5.715, 8.313, 22.376], [9.143, 2.823, 20.263], [3.964, 0.396, 23.485], [3.966, 9.429, 22.092], [0.338, 9.12, 18.743], [7.3, 7.084, 19.791], [0.462, 4.176, 22.093], [1.22, 5.223, 15.276], [7.705, 5.782, 18.314], [6.26, 5.986, 11.462], [3.448, 5.688, 18.53], [0.374, 1.721, 16.377], [3.173, 6.424, 13.404], [0.067, 2.133, 18.046], [3.468, 6.149, 15.889], [2.24, 5.699, 17.187], [9.954, 4.76, 14.776], [3.825, 2.107, 16.24], [4.858, 4.795, 11.861], [2.743, 4.927, 14.136], [4.231, 3.832, 14.988], [5.892, 2.362, 11.969], [9.24, 0.681, 16.077], [1.726, 10.496, 13.607], [1.263, 7.068, 17.672], [1.984, 3.957, 12.817], [3.242, 10.11, 14.247], [3.165, 8.915, 15.597], [1.494, 4.19, 17.646], [9.615, 9.824, 17.474], [6.802, 3.318, 14.99], [8.388, 0.186, 18.622], [4.248, 9.018, 13.247]]}, "structure_after_r2SCAN": {"cell_angstrom": [10.5, 10.5, 29.0], "elements": "O O O Si O Si O Si O O O Si Si O Si O Si O O Si O O O Si Si O O O Si Si O Si O Si O Si O Si O Si O O Si O Si O O O O Si O O O O O O O O O O Si O Si O Si O O O O O Si O O O O O Hf O Hf Hf Hf Hf O O O O Hf O O Hf O O Hf O O Hf O O Hf O O O Hf O O O O Hf O Hf Hf O O O Hf O Hf O Hf O Hf O O Hf O O O O O O O O O O Hf Hf O Hf O Hf O O Hf O O O Ti O Ti O O O Mo Ti Ti O Ti O O O O O O Mo O O Ti O O O", "tags": "00010110010111000001011011011100011010101001101101001010110000110101000111112111221121212222221222112111212122122211121211122221211211212212211211111111111111111111111111", "positions_angstrom": [[5.747, 2.725, 7.434], [1.735, 3.892, 5.465], [0.318, 4.396, 7.611], [6.393, 2.956, 8.867], [6.294, 5.914, 7.294], [4.754, 3.223, 11.244], [1.477, 3.883, 10.031], [0.259, 4.372, 5.984], [9.318, 0.576, 5.203], [10.222, 4.99, 12.733], [5.131, 6.697, 5.198], [9.672, 8.687, 10.949], [0.647, 4.95, 9.12], [10.041, 3.754, 15.37], [8.843, 1.992, 5.863], [10.344, 5.91, 5.581], [7.461, 5.685, 8.396], [9.013, 8.357, 5.843], [1.593, 8.544, 7.567], [6.679, 8.98, 10.767], [6.5, 4.325, 5.243], [5.638, 8.989, 9.549], [10.014, 10.023, 11.831], [5.953, 2.95, 5.844], [1.597, 7.928, 9.056], [6.194, 7.846, 11.872], [3.918, 0.04, 8.43], [9.831, 5.301, 10.042], [6.144, 5.004, 14.7], [4.235, 8.958, 8.775], [9.634, 3.344, 5.374], [9.035, 6.769, 6.045], [1.346, 0.962, 8.236], [1.837, 3.186, 11.463], [7.877, 5.184, 11.801], [6.416, 5.857, 5.664], [0.342, 8.528, 9.856], [2.049, 9.017, 6.085], [7.021, 1.691, 9.655], [10.226, 0.905, 8.266], [6.82, 6.318, 9.762], [4.352, 7.884, 7.536], [3.193, 3.701, 6.193], [1.509, 6.315, 8.986], [9.4, 5.714, 11.563], [0.735, 9.336, 5.227], [3.015, 8.393, 9.704], [4.432, 1.598, 14.365], [9.304, 1.963, 7.432], [7.07, 1.416, 11.268], [8.743, 6.346, 7.618], [9.842, 10.011, 7.54], [0.676, 2.087, 11.79], [4.4, 3.028, 5.28], [8.207, 8.79, 10.246], [3.531, 5.275, 6.674], [5.117, 3.468, 9.698], [3.314, 2.477, 11.33], [7.236, 1.981, 5.528], [2.794, 10.474, 6.192], [9.833, 9.723, 5.94], [7.792, 6.409, 5.09], [9.952, 1.1, 11.388], [8.537, 1.737, 11.9], [3.943, 6.858, 6.3], [9.814, 1.042, 9.788], [7.516, 4.09, 8.713], [9.596, 7.313, 11.812], [2.828, 7.73, 5.487], [3.059, 2.506, 7.315], [2.815, 0.906, 7.545], [6.714, 10.381, 11.561], [6.053, 9.143, 19.847], [4.123, 1.308, 17.153], [6.422, 5.818, 16.085], [6.578, 8.447, 14.901], [0.82, 6.578, 23.031], [2.694, 3.937, 19.775], [8.088, 2.642, 15.928], [0.728, 8.056, 19.309], [2.572, 9.242, 21.926], [7.819, 6.578, 23.031], [2.468, 2.993, 15.55], [9.234, 6.502, 15.05], [7.821, 7.831, 21.447], [6.634, 1.334, 16.13], [9.57, 9.242, 21.929], [6.132, 3.858, 19.751], [7.818, 5.107, 21.643], [6.067, 3.991, 21.933], [0.819, 10.357, 21.643], [9.568, 5.43, 23.458], [7.821, 1.326, 23.037], [7.818, 2.58, 21.455], [9.428, 8.739, 19.808], [0.82, 1.325, 23.037], [6.074, 10.679, 23.458], [2.57, 5.428, 23.461], [2.618, 10.441, 17.956], [2.927, 1.164, 19.396], [7.822, 10.359, 21.64], [9.432, 9.009, 16.433], [7.868, 2.529, 19.312], [7.142, 8.951, 17.598], [6.065, 2.623, 23.409], [6.109, 6.145, 13.551], [2.568, 7.871, 23.399], [0.841, 4.281, 19.074], [6.07, 7.874, 23.401], [4.318, 6.578, 23.029], [6.013, 10.641, 17.586], [4.316, 5.105, 21.641], [9.568, 10.677, 23.461], [9.571, 2.621, 23.409], [6.221, 5.19, 18.062], [6.04, 6.594, 19.53], [5.024, 8.018, 13.788], [2.567, 2.618, 23.412], [7.917, 7.636, 16.098], [6.067, 5.433, 23.455], [4.494, 7.957, 19.329], [7.669, 3.665, 17.615], [4.76, 3.764, 17.475], [2.568, 3.988, 21.936], [0.819, 7.83, 21.446], [4.32, 7.831, 21.446], [2.572, 10.676, 23.456], [6.038, 1.406, 19.12], [9.572, 7.872, 23.403], [2.618, 8.77, 19.734], [0.361, 6.188, 18.998], [0.819, 2.578, 21.454], [4.376, 9.36, 17.855], [1.366, 11.123, 16.441], [9.568, 3.99, 21.935], [4.272, 2.605, 19.213], [4.317, 2.579, 21.454], [6.072, 9.242, 21.927], [9.5, 3.718, 19.812], [4.322, 1.326, 23.036], [4.324, 10.358, 21.642], [0.67, 9.931, 18.428], [7.65, 7.912, 19.302], [0.82, 5.105, 21.644], [1.711, 5.859, 14.857], [7.989, 6.522, 17.906], [6.294, 5.946, 11.524], [4.171, 6.479, 17.882], [0.782, 2.372, 16.048], [3.53, 6.863, 12.78], [0.562, 2.834, 17.732], [3.963, 6.732, 15.248], [2.769, 6.476, 16.63], [10.42, 5.323, 14.519], [4.171, 2.726, 15.87], [4.84, 4.732, 11.838], [3.216, 5.41, 13.639], [4.642, 4.305, 14.683], [5.919, 2.331, 11.94], [9.627, 1.326, 15.709], [1.886, 10.925, 13.539], [1.878, 7.857, 17.251], [2.162, 4.216, 12.681], [3.519, 10.622, 13.849], [3.764, 9.347, 15.078], [2.011, 5.052, 17.302], [9.947, 10.536, 17.123], [7.224, 3.815, 14.597], [8.597, 1.023, 18.164], [4.364, 9.665, 12.598]]}, "run_times": ["melt and quench of 2 cells with the learned potential PET-MAD, 64 runs (170 atoms): 2,052 to 5,872 s each on 4 vCPUs (AMD EPYC, Intel Xeon).", "r²SCAN relaxation, 127 runs (170 atoms): 117 to 719 s each on 16 vCPUs (AMD EPYC, Intel Xeon).", "HSE06 single point, 4 runs (170 atoms): 478 to 1,026 s each on 16 vCPUs (AMD EPYC, Intel Xeon)."]}